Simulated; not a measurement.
{"formula": "Sr5Ga6", "space_group": "Cmmm", "property": "Bader charges", "method": {"name": "r²SCAN, with Bader's analysis of the density", "program": "our DFT code", "known_error": "In our tests on over 100 crystals, our DFT code's and VASP's mean charges of an element differed by 0.01 e in the median, and by about 0.3 e at most, in perchlorates, where our DFT code's match a calculation with all the electrons."}, "notes": ["Sites are numbered by element in the order of the structure's list, and are given only where an element's atoms differ by 0.05 e or more.", "A Bader charge is not an oxidation state: in a salt it's usually smaller, and in an alloy it also counts how the atoms share the space.", "Our own script averages the atoms' charges, and gives any maximum of the density on a bond between two like atoms of a non-metal or metalloid to those atoms.", "Electrons between the atoms, as in an electride, count as an atom's unless the density has a maximum there."], "caution": "The crystal's structure or ground state is in some doubt; see the notes after the results.", "structure": {"cell": {"a": 4.366, "b": 31.301, "c": 4.792}, "sites": [["Sr", "2a", 0, 0, 0], ["Sr", "4i", 0, 0.3869, 0], ["Sr", "4j", 0, 0.1962, 0.5], ["Ga", "4i", 0, 0.2714, 0], ["Ga", "4j", 0, 0.0825, 0.5], ["Ga", "4j", 0, 0.4601, 0.5]], "relaxed_in": "r²SCAN", "starting_structure": "a calculated one from the Alexandria database"}, "values": {"mean_charges_e": {"Sr": 1.31, "Ga": -1.09}, "charges_of_unlike_sites_e": {"Sr1": 1.38, "Sr2": 1.3, "Sr3": 1.3, "Ga1": -1.27, "Ga2": -1.26, "Ga3": -0.75}, "mean_basin_volumes_Å3": {"Sr": 23.1, "Ga": 35.3}}, "ground_state": {"method": "r²SCAN", "program": "our DFT code", "energy_above_hull_meV_per_atom": 18, "magnetic_order": "none"}, "notes_on_the_results": {"notes": ["The remaining notes are on the crystal's structure and ground state.", "Learned potentials relaxed some other structures of this formula and put them higher, and DFT didn't calculate them, so one may still be lower."]}, "run_times": {"this_property": ["Our DFT code, r²SCAN single point with Bader charges (11 atoms, 432 k-points): 17 s on 16 vCPUs (AMD EPYC)."]}}